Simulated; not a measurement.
{"material": "amorphous Fe₆₀Co₂₄P₁₆", "nominal_atomic_percent": {"Co": 24.0, "Fe": 60.0, "P": 16.0}, "how_its_cells_were_made": "The learned potential PET-OMat-S 1.0 cooled 4 melts of about 100 atoms (starting temperature 1600 to 1700 K) at 18 to 19 K/ps, with its pressure corrected to DFT's, to 45% of their starting temperature, and then to 300 K in a few ps. VASP, in r²SCAN at one k-point, with collinear spin from a ferromagnetic start, then relaxed each glass's atoms and volume at 0 K. So fast a quench leaves more disorder than a real glass has, and the composition may really crystallise or unmix.", "cell": "Number 2 of 4. One cell's values scatter about the glass's.", "atoms_in_the_cell": {"Co": 24, "Fe": 60, "P": 16}, "structure": {"method": "A learned potential's quench, relaxed in r²SCAN by VASP.", "cubic_cell_side_angstrom": 10.522, "positions_angstrom": {"Co": [[5.84, 0.4, 6.87], [7.44, 10.2, 2.73], [5.84, 8.26, 2.78], [10.23, 8.43, 5.52], [3.02, 3.72, 0.26], [2.27, 6.08, 7.48], [3.73, 0.4, 5.32], [9.94, 4.66, 2.65], [3.55, 2.57, 4.15], [9.36, 2.54, 6.38], [4.24, 5.38, 8.96], [8.5, 4.63, 7.34], [0.45, 3.48, 9.98], [8.8, 3.24, 0.79], [1.63, 8.81, 3.45], [1.32, 8.73, 7.35], [4.33, 6.94, 6.8], [6.77, 4.3, 1.88], [3.26, 4.36, 2.53], [6.22, 6.65, 0.89], [2.87, 1.76, 1.98], [3.87, 8.27, 4.62], [7.95, 3.21, 3.86], [4.39, 8.55, 0.56]], "Fe": [[8.63, 2.84, 8.9], [4.91, 9.98, 9.24], [3.72, 10.24, 3.05], [0.31, 4.08, 7.66], [8.39, 7.85, 1.98], [0.55, 1.75, 8.04], [8.34, 6.78, 5.84], [6.12, 5.41, 7.19], [5.5, 4.08, 4.38], [1.03, 0.05, 1.56], [6.74, 8.98, 0.56], [7.93, 9.32, 6.06], [10.48, 6.4, 6.96], [5.48, 0.42, 1.47], [9.53, 5.36, 9.45], [0.54, 7.69, 9.32], [6.91, 2.65, 6.44], [3.39, 6.24, 0.76], [7.25, 9.45, 8.71], [8.27, 7.37, 10.08], [1.39, 3.8, 3.79], [6.46, 2.69, 0.02], [1.62, 5.56, 9.63], [5.93, 6.85, 5.02], [10.08, 1.2, 10.26], [10.1, 2.21, 4.15], [1.92, 1.61, 10.14], [3.2, 7.6, 9.06], [5.34, 3.3, 8.44], [3.27, 1.14, 7.76], [10.47, 6.58, 0.96], [4.02, 4.27, 6.6], [9.32, 1.14, 2.12], [9.53, 9.36, 0.11], [1.55, 0.94, 3.92], [1.84, 2.37, 5.99], [4.27, 1.75, 10.05], [8.05, 0.93, 4.87], [1.71, 6.38, 2.9], [1.92, 8.25, 0.78], [10.46, 0.32, 6.05], [5.84, 9.67, 4.73], [2.59, 3.44, 8.42], [10.04, 6.9, 3.81], [5.78, 1.52, 4.15], [4.92, 6.01, 2.82], [8.56, 0.68, 7.61], [9.75, 9.9, 3.74], [1.79, 7.23, 5.36], [2.28, 9.88, 9.33], [3.44, 5.55, 4.72], [7.73, 0.68, 0.14], [0.67, 2.58, 1.75], [7.07, 5.01, 9.69], [7.64, 5.91, 3.4], [4.95, 2.8, 2.06], [9.81, 4.64, 5.08], [5.71, 7.42, 9.11], [3.63, 9.22, 7.05], [9.26, 8.42, 7.85]], "P": [[0.01, 10.1, 8.59], [5.86, 8.63, 7.02], [4.65, 2.21, 6.13], [3.52, 7.85, 2.51], [6.65, 1.34, 8.72], [5.07, 4.63, 0.46], [1.93, 9.67, 5.42], [1.51, 4.79, 5.83], [8.4, 5.58, 1.14], [7.8, 8.23, 4.09], [1.3, 4.76, 1.32], [7.15, 1.93, 2.21], [0.03, 8.51, 2.05], [7.89, 6.62, 8.05], [3.3, 10.49, 0.69], [7.46, 4.73, 5.38]]}}, "density": {"method": "The volume that VASP's r²SCAN gave after the learned potential's quench.", "known_error": "Against 31 measured amorphous metals it was 3% high on average, and its root-mean-square error in a change was 9%.", "g_per_cm3": 7.5}}